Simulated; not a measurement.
{"formula": "ErRh3Si2", "space_group": "P6/mmm", "property": "optical response and colour of a metal", "method": {"name": "r²SCAN", "program": "our DFT code", "known_error": "In our tests on 21 metals, its reflectance near 633 nm missed the measured one by 4 percentage points in the median, but by 19 to 28 in copper, TiN and AuAl₂, and in an earlier test by 38 in VN."}, "notes": ["The spectrum is that of independent particles, without local fields or spin–orbit coupling. The free electrons' damping isn't calculated, but taken as 0.1 eV. The transitions between bands are smeared by 0.1 eV, and their lifetimes, which would smooth peaks and dips, are left out.", "A reflectance is a flat surface's at normal incidence, and the colour is that of its mirror reflection in daylight. They and ε are means over polarisations. The film is free-standing and has that mean ε, and the sunlight is AM1.5G. The sphere is far smaller than the wavelength, and a value for a range is a mean over photon energy. The dip is the lowest clear local minimum from 390 to 750 nm, and its place is only rough.", "The 4f electrons of Er are held in the core, so every transition from or to them is missing.", "The lowest plasmon is taken as the first energy at which ε₁ rises through zero with an ε₂ under 2, or under 5 if that zero is sharp. The strongest peak of energy loss can lie far higher. Over 8 eV ε₁ often grazes zero, so the plasmon can be many eV wide, and another zero could have counted. Its energy hasn't been tested against measurement.", "The remaining notes are on the crystal's structure and ground state.", "A real form can lie above another if it is made at high pressure or temperature. DFT can also misrank two forms, as r²SCAN puts rutile above anatase, and hcp Co above bcc.", "Er is calculated as trivalent, with its 4f electrons held in the core, so their moment and levels are left out. Its PAW file is pslibrary's, regenerated with an added f projector that was set by agreement with VASP."], "caution": "The crystal's structure or ground state is in some doubt; see the notes after the results.", "structure": {"cell": {"a": 5.468, "c": 3.638}, "sites": [["Er", "1a", 0, 0, 0], ["Rh", "3g", 0.5, 0, 0.5], ["Si", "2c", "1/3", "2/3", 0]], "relaxed_in": "r²SCAN", "starting_structure": "a calculated one from the Materials Project"}, "values": {"unscreened_plasma_energy_of_free_electrons_eV": 5.06, "least_unscreened_plasma_energy_over_polarisations_eV": 2.84, "polarisation_of_plasmon_and_onset": "along c", "lowest_plasmon_eV": 19.17, "interband_onset_eV": null, "reflectance_percent": {"450 nm": 43, "550 nm": 67, "633 nm": 62, "650 nm": 62}, "permittivity_at_633_nm": {"ε1": 0.81, "ε2": 16}, "dip_in_reflectance": {"wavelength_nm": 420, "reflectance_percent": 36}, "interband_ε2": {"0.5 eV": 40, "0.75 eV": 42, "1 eV": 34, "1.25 eV": 21, "1.5 eV": 18, "2 eV": 16, "3 eV": 8.3, "5 eV": 6.8}, "colour_CIELAB": {"L*": 84, "a*": -8, "b*": 19, "C*": 20}, "sunlight_absorbed_by_an_opaque_piece_percent": 38, "daylight_through_a_10_nm_film_percent": 27, "width_of_hyperbolic_range_eV": 0.0, "absorption_of_a_small_sphere_in_water_um2_per_um3": {"400 to 700 nm": 21, "700 to 1350 nm": 3.8}, "mean_interband_ε2_from_800_to_2500_nm": 31}, "ground_state": {"method": "r²SCAN", "program": "our DFT code", "energy_above_hull_meV_per_atom": 55, "magnetic_order_without_4f_moments": "none"}, "notes_on_the_results": {"notes": ["The free electrons' plasma energy is 5.06 eV (2.8 across c and 7.8 along c). The plasmon is given for light polarised along c, where the crystal conducts best. That polarisation's ε₁ first rises through zero at 2.92 eV, but with an ε₂ of 6.6 that is too damped to count as a plasmon. The lowest zero that is sharp, or has little loss, is the plasmon at 19.17 eV.", "Up to 8 eV, the mean ε₂ of the transitions between bands has local peaks of 20 at 2.1 eV, 9.9 at 3.2 eV, 8.2 at 4.7 eV and 7.5 at 7.1 eV. For light polarised along c, the ε₂ of the transitions between bands is already over 1 at 0.3 eV, the lowest energy that is looked at, so no onset is given. A clear window, in which it stays under 1 just above the plasmon, is looked for only where the plasmon lies under 5 eV.", "At 633 nm, by axis, ε is 9.8 + 21i across c and −17 + 5.2i along c. Depending on the polarisation, it reflects 50% across c and 88% along c, a contrast of 38 points.", "Between 0.5 and 5 eV, a small sphere of it in water absorbs with its most prominent peak at 4.24 eV, where its cross-section for each volume is 51 μm² per μm³ and ε is −0.76 + 7.1i for the polarisation that absorbs most. The sphere's plasmon needs ε₁ near −3.5 and a small ε₂.", "From 0.44 eV to 2.18 eV, ε₁ is negative for one polarisation and positive for another, and that is the widest of several such stretches. But to count as hyperbolic it has to be larger in size than ε₂ in both, and no such range is 0.05 eV wide. Within that stretch it comes nearest at 0.80 eV, where ε is 21 + 29i across c and −115 + 90i along c.", "The remaining notes are on the crystal's structure and ground state.", "The crystal lies 55 meV per atom above another structure of this formula, one from the Materials Project in space group Imma."]}, "run_times": {"this_property": ["Our DFT code, r²SCAN single point with independent-particle optics (6 atoms, 768 k-points, 86 bands, k·p interpolation between the k-points): 56 s on 4 vCPUs (AMD EPYC)."]}}